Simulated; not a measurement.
{"formula": "La3MgAg4", "space_group": "P4/mmm", "property": "relaxed structure and formation energy", "method": {"name": "r²SCAN", "program": "dft", "known_error": "On alloys and other crystals with few anions or none in our tests, it missed measured formation enthalpies by 0.05 eV per atom and volumes by 1.5% on average. Its competing phases and elements may have used any of our builds. Put on one zero, their energies agreed within 0.13 meV per atom in nine of ten, but about one magnetic run in fifty ended in another state."}, "notes": ["A learned potential took the relaxation's first steps, and DFT finished it. No distortion of lower symmetry was looked for, except any that an order of spins or orbitals brings, so the crystal may be unstable against one.", "The hull is built from a list of measured and predicted phases of these elements, in the same method. Most of those were relaxed by a learned potential and then loosely by DFT, which in a few left the potential's cell as it was.", "In our tests the cohesive energies of 22 transition metals missed by 0.4 eV per atom on average, and a compound carries its elements' errors in proportion.", "The states at the Fermi level are averaged over about 0.1 eV.", "A label such as La1 counts that element's sites, in the structure's order.", "The formation energy is relative to double hcp La, hcp Mg and fcc Ag.", "Our list of phases has no other structure of this formula, so none was compared."], "caution": "Some of these results are doubtful; see the notes after them.", "structure": {"cell": {"a": 3.643, "c": 15.261}, "sites": [["La", "1a", 0, 0, 0], ["La", "2g", 0, 0, 0.2665], ["Mg", "1b", 0, 0, 0.5], ["Ag", "2h", 0.5, 0.5, 0.1326], ["Ag", "2h", 0.5, 0.5, 0.4037]], "relaxed_in": "r²SCAN", "before_relaxation": {"source": "a calculated one from the Alexandria database", "space_group": "P4/mmm", "cell": {"a": 3.671, "c": 15.24}, "sites": [["La", "1a", 0, 0, 0], ["La", "2g", 0, 0, 0.2652], ["Mg", "1b", 0, 0, 0.5], ["Ag", "2h", 0.5, 0.5, 0.132], ["Ag", "2h", 0.5, 0.5, 0.4018]]}}, "values": {"formation_energy_eV_per_atom": -0.211, "energy_above_hull_meV_per_atom": 69, "cohesive_energy_eV_per_atom": 3.33, "band_gap_eV": 0.0, "states_at_fermi_level_per_eV_per_atom": 0.81, "unenhanced_sommerfeld_coefficient_mJ_per_K2_per_mol_of_atoms": 1.92, "density_g_per_cm3": 7.15, "volume_Å3_per_atom": 25.32, "magnetic_order": "ferromagnetic", "kind_of_order_is_decided_in_this_method": false, "net_moment_μB_per_formula_unit": 0.21, "dimensions_of_bonding": 3, "is_polar": false, "nearest_neighbours_Å": {"Ag–Ag": 2.94, "Mg–Ag": 2.97, "La–Ag": 3.28}, "neighbours": {"La1": "8 Ag at 3.28 Å and 4 La at 3.64 Å", "La2": "8 Ag (4 at 3.29 and 4 at 3.32 Å), 1 Mg at 3.56 Å and 4 La at 3.64 Å", "Mg": "8 Ag at 2.97 Å and 2 La at 3.56 Å", "Ag1": "8 La (4 at 3.28 and 4 at 3.29 Å) and 4 Ag at 3.64 Å", "Ag2": "5 Ag (1 at 2.94 and 4 at 3.64 Å), 4 Mg at 2.97 Å and 4 La at 3.32 Å"}, "shortest_distances_of_other_pairs_Å": {"Mg–Mg": 3.64}, "lowest_mixture_of_other_formulas": [{"formula": "LaAg2", "space_group": "Imma", "share_of_atoms": 0.375, "formation_energy_eV_per_atom": -0.3, "structure_is_from": "the Materials Project"}, {"formula": "LaMgAg", "space_group": "P-62m", "share_of_atoms": 0.375, "formation_energy_eV_per_atom": -0.268, "structure_is_from": "the Materials Project"}, {"formula": "LaAg", "space_group": "Pnma", "share_of_atoms": 0.25, "formation_energy_eV_per_atom": -0.268, "structure_is_by_analogy": true}], "energy_above_that_mixture_meV_per_atom": 69}, "notes_on_the_results": {"notes": ["The magnetic order is undecided, since the lowest states are too close to rank with confidence. DFT often gives a metal weak moments that the real one lacks, so this one's may not be real."]}, "run_times": {"relaxation_and_ground_state": ["The learned potential PET-MAD, first guess at the structure, which DFT may not use (8 atoms): 10 s on 4 vCPUs (AMD EPYC).", "r²SCAN single point, 12 runs: from 18 s (8 atoms, 196 k-points, light settings) to 2.8 min (16 atoms, 100 k-points, spin-polarised, light settings) on 4 vCPUs (Intel Xeon), summing to 11 min.", "r²SCAN single point (16 atoms, 128 k-points, spin-polarised, light settings): 43 s on 16 vCPUs (Intel Xeon).", "r²SCAN relaxation, 2 runs (8 atoms, 256 k-points, spin-polarised, 6 steps): 31 to 46 s each on 16 vCPUs (Intel Xeon).", "r²SCAN single point with band energies (8 atoms, 484 k-points, bands at 123 k-points, spin-polarised): 28 s on 16 vCPUs (Intel Xeon).", "Together these used 83 vCPU-minutes."]}}